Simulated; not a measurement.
{"formula": "C33H20", "space_group": "I-4", "property": "band gap", "method": {"name": "HSE06, without phonons or spin–orbit coupling, but for the values that name the coupling", "program": "dft", "known_error": "In our tests on crystals of molecules or rare-gas atoms, HSE06's gap was 2 to 4.6 eV narrower than our G₀W₀'s and 3.8 narrower than one measured band gap, though 0.3 above one edge of absorption."}, "notes": ["HSE06's band edges were sought on its k-mesh, at points where the ground state's bands lie at or near their edges, and where its own levels pointed to a narrower gap. So a place that symmetry doesn't fix is usually taken from those bands, and is only rough.", "Coordinates of k are in the reciprocal axes of the conventional cell."], "structure": {"cell": {"a": 12.632, "c": 6.984}, "sites": [["C", "2a", 0, 0, 0], ["C", "8g", 0.0146, 0.2081, 0.3969], ["C", "8g", 0.0315, 0.9067, 0.1306], ["C", "8g", 0.0361, 0.122, 0.2808], ["C", "8g", 0.0775, 0.7318, 0.3681], ["C", "8g", 0.0625, 0.3799, 0.9283], ["C", "8g", 0.0996, 0.6411, 0.481], ["C", "8g", 0.1241, 0.8485, 0.1064], ["C", "8g", 0.1473, 0.7628, 0.2233], ["H", "8g", -0.007, 0.364, 0.8465], ["H", "8g", 0.0688, 0.2292, 0.5112], ["H", "8g", 0.0762, 0.8927, 0.6932], ["H", "8g", 0.1298, 0.1808, 1.0024], ["H", "8g", 0.2202, 0.719, 0.2019]], "relaxed_in": "r²SCAN+rVV10", "starting_structure": "a measured one from the Crystallography Open Database"}, "values": {"band_gap_eV": 4.22, "gap_type": "indirect, but nearly direct", "valence_top_at": "zone-boundary point k = (1, 0, 0)", "conduction_bottom_at": "near k = (0.07, 0, 0.53)", "least_direct_gap_eV": 4.24, "least_direct_gap_at": "near k = (0.05, 0, 0.56)", "band_gap_with_spin_orbit_eV": 4.22}, "ground_state": {"method": "r²SCAN+rVV10", "program": "dft", "energy_above_hull_meV_per_atom": 337, "band_gap_eV": 3.49, "magnetic_order": "none"}, "notes_on_the_results": {"notes": ["Spin–orbit coupling doesn't change the gap in r²SCAN on this structure, and so is taken not to change HSE06's.", "The remaining notes are on the crystal's structure and ground state.", "Its volume ends 8% smaller than in the measured structure from which it began. The calculation leaves out thermal and zero-point expansion."]}, "run_times": {"this_property": ["HSE06 single point with band energies (53 atoms, 3×3×3 k-mesh, bands at 6 k-points): 36 s on 16 vCPUs (AMD EPYC).", "r²SCAN single point (53 atoms, 24 k-points): 21 s on 4 vCPUs (Intel Xeon).", "r²SCAN single point (53 atoms, 81 k-points): 17 s on 16 vCPUs (AMD EPYC).", "r²SCAN single point with band energies, 3 runs (53 atoms, 24 k-points): from 8 s (bands at 17 k-points) to 16 s (bands at 30 k-points) on 16 vCPUs (AMD EPYC), summing to 38 s.", "r²SCAN+SOC single point with band energies (53 atoms, 24 k-points, with a search for the band edges over many further k-points): 79 s on 16 vCPUs (AMD EPYC).", "Together these used 47 vCPU-minutes.", "Of these, the runs added for a study of the band edges with spin–orbit coupling (methods run: r²SCAN, r²SCAN+SOC) used 37 vCPU-minutes.", "A calculation may also rest on runs that weren't added for it."]}}